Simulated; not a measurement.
{"formula": "SrAgSF", "space_group": "P4/nmm", "property": "point defect", "of": {"defect": "O on F's site"}, "method": {"name": "HSE06 supercell at one k-point, with the atoms held where r²SCAN left them after a search in PBEsol, and corrected for its size", "program": "VASP 6.6.1, with our DFT code for the band gap and the permittivities, and pydefect 0.10.1 for the correction", "known_error": "Only two deep acceptors' levels were checked, which were 0.06 and 0.13 eV deeper than measured; it binds localised holes less deeply than our study in r²SCAN, by up to 2 eV in the widest gaps."}, "notes": ["Charges from +1 to −1 were calculated, in a supercell of 64 atoms whose images lie 11.5 Å apart. There, at one mean-value k-point, away from Γ, VASP relaxed eight defect structures with PBEsol, and then, with r²SCAN, the best at each charge that the defect held. A relaxation stops, often at its first step in the second functional, once it is predicted to gain under 4 meV more in the first or 8 meV in the second, and that gain is counted. One that runs out of steps may have up to 50 meV left. The size correction (after Kumagai and Oba) uses a static permittivity of 11 to 26 by axis.", "Only the nearest neighbours are listed, so longer bonds may be left out.", "A shallow level's depth isn't the hybrid's own, since the model takes its mass and permittivity from the study in r²SCAN.", "The remaining notes are on the crystal's structure and ground state.", "r²SCAN puts Cu's and Ag's filled d levels too high, so such a compound's gap is typically 0.6 to 1.1 eV too narrow, and can close."], "caution": "Some of these results are doubtful; see the notes after them.", "structure": {"origin_choice": 2, "cell": {"a": 4.066, "c": 9.117}, "sites": [["Ag", "2a", 0.75, 0.25, 0], ["Sr", "2c", 0.25, 0.25, 0.345], ["S", "2c", 0.25, 0.25, 0.8067], ["F", "2b", 0.75, 0.25, 0.5]], "relaxed_in": "r²SCAN", "starting_structure": "a calculated one from the Materials Project"}, "values": {"host_band_gap_eV": 2.32, "stable_charges": [0, -1], "further_charges_may_be_stable": true, "transition_levels": [{"charges": "0/-1", "above_valence_band_eV": 0.05, "below_conduction_band_eV": 2.27, "kind": "shallow acceptor"}]}, "ground_state": {"method": "r²SCAN", "program": "our DFT code", "energy_above_hull_meV_per_atom": 0, "magnetic_order": "none"}, "notes_on_the_results": {"notes": ["The perfect crystal gains by a distortion that a defect or a carrier set off in another calculation, so it is probably unstable at 0 K, and these numbers are for the undistorted form.", "VASP then ran HSE06 on two of the defect's structures and on the perfect cell, with the atoms held. Those are the states that were stable in r²SCAN or might become so, and the hybrid hasn't tested any other charge. The valence-band top is the perfect cell's highest level, moved by r²SCAN's step from its k-point to the true top, and the gap of 2.3 eV is HSE06's by our DFT code.", "As the Fermi level rises through the gap, the defect's charge goes from 0 to −1. (0/−1) is shallow: no deeper state of its hole was found, and a hydrogen-like model with a calculated band mass of 1.4 free-electron masses binds it by roughly 0.049 eV. No positive state was found to be stable in the gap (but no starting structure put a second hole into the first one's distortion).", "Counting from the valence-band top, the study from r²SCAN's energies, in the same gap, has (0/−1) at 0.29 eV. That study's energy at a charge of 0 isn't plain r²SCAN's, whose self-interaction tends to spread a carrier. The trapped hole's energy is taken from its orbital, as calculated in the same structure without that carrier.", "At a charge of −1, it has 4 Sr at 2.36 Å and 4 F at 2.96 Å, where F had 4 Sr at 2.48 Å and 4 F at 2.88 Å.", "Another form of this crystal is 3 meV per atom lower, so this one may be unstable to a distortion that this supercell can't hold."]}, "run_times": {"this_property": ["Our DFT code, r²SCAN single point (8 atoms, 64 k-points): 5 s on 4 vCPUs (AMD EPYC).", "Our DFT code, HSE06 single point (8 atoms, 64 k-points): 16 s on 16 vCPUs (AMD EPYC).", "Our DFT code, r²SCAN single point with band energies (8 atoms, 128 k-points, bands at 4 k-points): 7 s on 4 vCPUs (AMD EPYC).", "Our DFT code, r²SCAN DFPT Γ-point phonons, permittivity and Born charges with their ground state (8 atoms, 100 k-points, further k-points of its own for the field's response): 27 s on 16 vCPUs (AMD EPYC).", "Our DFT code, r²SCAN DFPT Γ-point phonons with their ground state (8 atoms, 384 k-points): 41 s on 16 vCPUs (AMD EPYC).", "pydefect, finite-size charge corrections, 11 runs: 2 to 3 s each on 4 vCPUs, summing to 28 s.", "Its runs, timed or not, include those on the perfect crystal, and the semilocal search for the defect's structures."]}}